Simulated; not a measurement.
{"conductor": "Mo (bcc)", "boundary": "Σ5 (001) twist boundary", "disorientation_deg": 36.9, "guest": "N", "series": ["The resistance that guests add to the Σ5 (001) twist boundary of Mo (bcc)", "The resistance that N adds to conductors' grain boundaries"], "method": "Landauer transmission at zero bias between two semi-infinite perfect crystals, from plane-wave PAW DFT in our DFT code, in r²SCAN, PBEsol and LAK (the meta-GGA of Lebeda, Aschebrock and Kümmel), all on one structure. The junction's potential comes from a slab of 167 atoms, with about 15 Å or more of each crystal, k-points that span 38 Å or more, a Gaussian smearing of 0.1 eV and no search for lower electronic states. Each crystal's potential comes from a bulk run of its own. The plane waves fade out smoothly around 510 eV in r²SCAN, 480 eV in PBEsol and 570 eV in LAK. The conductance per area, G, is averaged over the electrons' energies at 300 K, with the atoms at rest, and is summed over 621 inequivalent k-points in r²SCAN, which the program refined. With G₁ and G₂ the perfect crystals' ballistic conductances, the specific resistance is 1/G − (1/G₁ + 1/G₂)/2, a formula that takes the arriving electrons' directions to be randomised. 1 fΩ m² is 10⁻¹⁵ Ω m². Those sizes and methods are of the cell with 2.01 guests per nm². The clean boundary has the same cutoffs, in its own repeat.", "structure_found_by": "The clean boundary is flat, ordered and at 0 K. 1,030 trials on interatomic potentials, ranked by the learned potential PET-MAD, proposed its forms. r²SCAN relaxed the best in a periodic bicrystal, whose boundaries are about 13 Å apart, and this is the lowest that ended soundly, or the simplest that ties with it. It was then set between two perfect crystals at r²SCAN's lattice, which were held at the offset of that bicrystal's grains, and r²SCAN relaxed the 21 Å between them again, in a slab with about 7 Å or more of each. At 1.01 guests per nm², a learned potential proposed the guest's sites, r²SCAN relaxed 7 of them, and the lowest sound one was taken. Each denser cell starts from that site in a smaller repeat, with no new search, so it needn't be the lowest form at its coverage, and whether it would form wasn't calculated. Every cell was relaxed as a bicrystal with guests at one of its two boundaries, whose grains could part and slide, and then between perfect crystals as the clean one was. The guests are an ordered array, and not a random one. The dilute guest had no moment over 0.1 μB, so no cell has spin.", "tests": "On 15 ordered grain boundaries in 11 conductors, 25 Å of each crystal in the slab changed the resistance by at most 0.5%. Relaxing a region about 10 Å thicker around each of those boundaries changed its resistance by at most 2%. As a second code, SIESTA with TBtrans repeated 200 of our smaller ordered boundaries in PBEsol, on the same structures and by the same formula. Of those, 95 had a guest, and 183 were drawn at random. It gave no result on 2 more. Our DFT code's whole resistance differed from SIESTA's by a median 1.3%, and by at most 20%. In seven null tests, in which the guest was the host's own atom in a shaken supercell, the resistance came within 1.5% of the clean boundary's, and our margin for a real change is twice that. Without the refined run, what the guests add in the main method moved by a median 0.2% of the clean boundary's resistance, and by at most 3%, in 51 cells of 19 cases. A null test at copper's coherent twin was then 3.6% off, so without that run the margin is 7% at a boundary that reflects under a tenth.", "lab_check": "We found no usable measurement of what a known amount of an impurity adds to a boundary's resistance. On elemental metals' clean boundaries this method missed its lab check, as in earlier studies, since real polycrystals resisted up to several times as much.", "the_dilute_site": {"about": "In r²SCAN, PBEsol and RPBE, on r²SCAN's structures, scaled to each method's lattice, at a fixed length and at 0 K. A negative energy favours the boundary over the guest's lowest site in the bulk. In 20 tests, twice the area moved such an energy by about 0.04 eV on average (3 to 6% of the mean size), and by 0.2 eV at most. The lab check above isn't of these energies.", "sort": "an added atom", "distance_from_the_boundary's_plane_A": 0.27, "segregation_energy_eV": {"r²SCAN": -2.7, "PBEsol": -2.6, "RPBE": -2.43}}, "by_coverage": [{"guests_per_nm2": 1.01, "guests'_spacing_along_their_rows_and_between_those_A": [10.0, 9.9], "doubts": ["Some of these results are doubtful; see the notes after them."], "results": {"r²SCAN": {"specific_resistance_fOhm_m2": 1.15, "conductance_per_fOhm_m2": 0.5096, "perfect_crystal's_ballistic_conductance_per_fOhm_m2": 1.24, "percent_of_channels_reflected": 58.8, "percent_that_must_reflect_for_want_of_a_channel_at_the_same_wavevector_of_this_cell": 4.0, "program's_estimate_of_the_k_sum's_error_in_the_conductance_percent": 0.7}, "PBEsol": {"specific_resistance_fOhm_m2": 1.09, "conductance_per_fOhm_m2": 0.5317, "perfect_crystal's_ballistic_conductance_per_fOhm_m2": 1.27, "percent_of_channels_reflected": 58.2, "percent_that_must_reflect_for_want_of_a_channel_at_the_same_wavevector_of_this_cell": 4.0, "program's_estimate_of_the_k_sum's_error_in_the_conductance_percent": 0.7}, "LAK": {"specific_resistance_fOhm_m2": 1.24, "conductance_per_fOhm_m2": 0.4806, "perfect_crystal's_ballistic_conductance_per_fOhm_m2": 1.2, "percent_of_channels_reflected": 59.8, "percent_that_must_reflect_for_want_of_a_channel_at_the_same_wavevector_of_this_cell": 3.0, "program's_estimate_of_the_k_sum's_error_in_the_conductance_percent": 0.8}}, "clean_boundary's_specific_resistance_fOhm_m2": {"r²SCAN": 1.12, "PBEsol": 1.07, "LAK": 1.19}, "added_resistance_fOhm_m2": {"r²SCAN": 0.04, "PBEsol": 0.02, "LAK": 0.06}, "added_as_percent_of_the_clean": {"r²SCAN": 3, "PBEsol": 2, "LAK": 5}, "agreement": "The change is within our margin of 3% in some of the methods.", "in_r²SCAN": {"guest's_neighbours_within_1.25_times_its_shortest_bonds_A": {"Mo": [2.11, 2.11, 2.21, 2.22, 2.23, 2.33, 2.33]}, "widening_over_the_clean_boundary_A": 0.04, "grains'_slide_from_the_start_A": 0.0, "largest_change_in_a_distance_under_3.5_A_from_the_start_A": 0.02, "guest's_Bader_charge_e": -1.5}, "notes_on_the_results": {"doubts": ["In r²SCAN and PBEsol and LAK this cell or the clean one lacks the second, refined self-consistent run, so their difference is less sure.", "In the transmission's longer slab r²SCAN leaves a force of 0.11 eV/Å on a relaxed atom."]}}, {"guests_per_nm2": 2.01, "guests'_spacing_along_their_rows_and_between_those_A": [7.0, 7.1], "doubts": ["Some of these results are doubtful; see the notes after them."], "results": {"r²SCAN": {"specific_resistance_fOhm_m2": 1.33, "conductance_per_fOhm_m2": 0.4664, "perfect_crystal's_ballistic_conductance_per_fOhm_m2": 1.24, "percent_of_channels_reflected": 62.3, "percent_that_must_reflect_for_want_of_a_channel_at_the_same_wavevector_of_this_cell": 7.0, "program's_estimate_of_the_k_sum's_error_in_the_conductance_percent": 0.9}, "PBEsol": {"specific_resistance_fOhm_m2": 1.26, "conductance_per_fOhm_m2": 0.49, "perfect_crystal's_ballistic_conductance_per_fOhm_m2": 1.27, "percent_of_channels_reflected": 61.5, "percent_that_must_reflect_for_want_of_a_channel_at_the_same_wavevector_of_this_cell": 7.0, "program's_estimate_of_the_k_sum's_error_in_the_conductance_percent": 0.8}, "LAK": {"specific_resistance_fOhm_m2": 1.45, "conductance_per_fOhm_m2": 0.4378, "perfect_crystal's_ballistic_conductance_per_fOhm_m2": 1.2, "percent_of_channels_reflected": 63.4, "percent_that_must_reflect_for_want_of_a_channel_at_the_same_wavevector_of_this_cell": 6.0, "program's_estimate_of_the_k_sum's_error_in_the_conductance_percent": 0.7}}, "clean_boundary's_specific_resistance_fOhm_m2": {"r²SCAN": 1.12, "PBEsol": 1.07, "LAK": 1.19}, "added_resistance_fOhm_m2": {"r²SCAN": 0.22, "PBEsol": 0.18, "LAK": 0.26}, "added_as_percent_of_the_clean": {"r²SCAN": 20, "PBEsol": 17, "LAK": 22}, "agreement": "All 3 methods with a value have it raise the resistance, by 17% to 22%.", "in_r²SCAN": {"guest's_neighbours_within_1.25_times_its_shortest_bonds_A": {"Mo": [2.09, 2.09, 2.21, 2.21, 2.23, 2.36, 2.36]}, "widening_over_the_clean_boundary_A": 0.07, "grains'_slide_from_the_start_A": 0.0, "largest_change_in_a_distance_under_3.5_A_from_the_start_A": 0.09, "guest's_Bader_charge_e": -1.5}, "notes_on_the_results": {"doubts": ["In r²SCAN and PBEsol and LAK this cell or the clean one lacks the second, refined self-consistent run, so their difference is less sure.", "In the transmission's longer slab r²SCAN leaves a force of 0.11 eV/Å on a relaxed atom."]}}], "the_boundary": {"about": "In r²SCAN, for the clean boundary in the periodic bicrystal. A bond joins atoms within 3.8 Å. An atom is disturbed if its neighbours lie, as a root mean square, over a tenth of the shortest bond from their places in either grain.", "lattice_constants_A": [3.151, 3.151, 3.151], "energy_J_m2": 2.285, "excess_volume_A3_per_A2": 0.18, "repeat's_area_A2": 49.6, "the_boundary's_plane_is": "no mirror or glide plane", "disturbed_atoms_per_nm2": 36.3, "net_bonds_missing_per_nm2": 8.1, "shortest_distances_A": {"bicrystal": {"Mo–Mo": 2.51}, "bulk": {"Mo–Mo": 2.73}}}, "structure_at_2.01_guests_per_nm2": {"guest's_place_among_the_atoms_between_counted_from_0": 32, "repeat_in_the_plane_A": [[4.9818, -4.9818, 0.0], [4.9818, 4.9818, 0.0]], "lower_crystal": {"fills_the_heights_below_A": 2.611, "vectors_A": [[2.9891, -0.9964, 0.0], [0.9964, 2.9891, 0.0], [-1.9927, -0.9964, 1.5754]], "atoms_A": [["Mo", 1.496, -0.501, 6.549]]}, "atoms_between_A": [["Mo", 5.481, 1.492, 3.401], ["Mo", 1.494, -0.502, 3.403], ["Mo", 2.493, 2.488, 3.407], ["Mo", 8.469, 0.496, 3.407], ["Mo", 4.486, -1.496, 3.403], ["Mo", 3.486, 0.497, 4.967], ["Mo", 4.486, 3.484, 4.974], ["Mo", 5.482, -3.491, 4.963], ["Mo", 6.477, -0.502, 4.974], ["Mo", 2.495, -2.497, 4.967], ["Mo", 1.492, -0.502, 6.547], ["Mo", 4.49, -1.498, 6.547], ["Mo", 5.482, 1.491, 6.551], ["Mo", 2.494, 2.492, 6.565], ["Mo", 8.469, 0.49, 6.565], ["Mo", 5.482, -3.491, 8.093], ["Mo", 3.48, 0.495, 8.11], ["Mo", 2.502, -2.496, 8.11], ["Mo", 6.48, -0.489, 8.15], ["Mo", 4.485, 3.469, 8.15], ["Mo", 1.465, -0.505, 9.656], ["Mo", 4.518, -1.497, 9.656], ["Mo", 5.482, 1.49, 9.682], ["Mo", 2.51, 2.521, 9.73], ["Mo", 8.455, 0.46, 9.73], ["Mo", 5.483, -3.492, 11.155], ["Mo", 3.362, 0.39, 11.185], ["Mo", 2.622, -2.392, 11.185], ["Mo", 4.664, 3.305, 11.398], ["Mo", 6.302, -0.324, 11.398], ["Mo", 7.442, -2.229, 12.708], ["Mo", 8.506, 0.228, 12.709], ["N", 2.992, -1.0, 12.868], ["Mo", 1.243, 0.068, 13.283], ["Mo", 4.742, -2.069, 13.282], ["Mo", 4.241, 0.89, 13.523], ["Mo", 6.725, 2.091, 13.524], ["Mo", 6.136, -0.137, 14.884], ["Mo", 4.832, 3.119, 14.885], ["Mo", 2.993, -1.0, 15.097], ["Mo", 1.961, 1.901, 15.099], ["Mo", 4.025, -3.901, 15.099], ["Mo", 6.942, 1.991, 16.553], ["Mo", 4.027, 0.99, 16.553], ["Mo", 4.982, -1.989, 16.585], ["Mo", 1.005, -0.011, 16.585], ["Mo", 7.975, -1.0, 16.585], ["Mo", 4.975, 2.99, 18.122], ["Mo", 5.994, -0.009, 18.122], ["Mo", 3.987, -3.981, 18.161], ["Mo", 2.994, -1.0, 18.153], ["Mo", 2.0, 1.98, 18.161], ["Mo", 6.976, 1.987, 19.706], ["Mo", 3.994, 0.993, 19.706], ["Mo", 4.987, -1.993, 19.716], ["Mo", 7.976, -1.001, 19.718], ["Mo", 1.001, -0.008, 19.716], ["Mo", 5.984, -0.006, 21.296], ["Mo", 4.986, 2.985, 21.296], ["Mo", 3.99, -3.988, 21.301], ["Mo", 2.994, -1.001, 21.3], ["Mo", 1.999, 1.985, 21.301], ["Mo", 4.988, -1.997, 22.864], ["Mo", 3.991, 0.992, 22.862], ["Mo", 7.976, -1.002, 22.866], ["Mo", 6.98, 1.986, 22.862], ["Mo", 1.001, -0.007, 22.864]], "upper_crystal": {"fills_the_heights_above_A": 23.655, "vectors_A": [[2.9891, 0.9964, 0.0], [-0.9964, 2.9891, 0.0], [-0.9964, -1.9927, 1.5754]], "atoms_A": [["Mo", 6.98, 1.987, 19.717]]}}, "run_times": ["r²SCAN relaxation between two leads, in our DFT code (106 atoms): 16 s on one H200.", "r²SCAN relaxation of a bicrystal and its third vector, in our DFT code, 4 runs (82 to 165 atoms): 68 to 526 s each on 32 vCPUs (AMD EPYC, AMD EPYC 9755, Intel Xeon).", "r²SCAN relaxation between two leads, in our DFT code, 2 runs (107 to 213 atoms): 397 to 1,275 s each on 32 vCPUs (AMD EPYC 9755, Intel Xeon).", "r²SCAN transmission in our DFT code, 3 runs (166 to 333 atoms): 214 to 737 s each on one H100.", "PBEsol transmission in our DFT code, 3 runs (166 to 333 atoms): 214 to 666 s each on one H100.", "LAK transmission in our DFT code, 3 runs (166 to 333 atoms): 234 to 794 s each on one H100."]}